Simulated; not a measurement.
{"formula": "Ba6BiB3S12", "space_group": "P2_1/c", "property": "the gap and the moments in a hybrid functional", "method": {"name": "a hybrid functional, starting from the crystal as relaxed in r²SCAN+rVV10", "program": "dft", "settings": {"hybrid": "B3LYP"}, "run_in": "B3LYP", "as_run": ["The DFT code calculated the crystal as relaxed in r²SCAN+rVV10, with no atom moved, in B3LYP, which has 20% exact exchange at every range, with parameters fitted to molecules."], "in_general": "Bands and any moments are made self-consistent in the hybrid from the ground state's magnetic order, with atoms held and without spin–orbit coupling. The less a crystal screens, the more exact exchange it needs. In our tests against 125 nonmagnetic solids' measured gaps, HSE06 was mostly nearer where PBE0 gave under 5 eV, which averaged 0.5 too wide. PBE0 was nearer above. Beyond 6.5 eV both fell short. The DFT code gives the levels and the moments, and our own scripts find the band edges among them.", "caveats": ["Spin–orbit coupling, which is left out, may narrow this gap. In our tests on 266 insulators with bismuth, pooled over methods from PBE and r²SCAN to hybrids and G₀W₀, it took 0.45 eV off the gap in the median, and up to 1.7."]}, "notes": ["The DFT code calculated the crystal as relaxed in r²SCAN+rVV10, with no atom moved, in B3LYP, which has 20% exact exchange at every range, with parameters fitted to molecules."], "values": {"band_gap_by_B3LYP_in_eV": 3.91}, "structure": {"cell": {"a": 12.902, "b": 21.126, "c": 8.367, "beta": 101.57}, "sites": [["Ba", "4e", 0.0115, 0.158, 0.3689], ["Ba", "4e", 0.109, 0.6324, 0.6601], ["Ba", "4e", 0.2638, 0.0822, 0.0638], ["Ba", "4e", 0.2694, 0.0125, 0.5518], ["Ba", "4e", 0.3678, 0.638, 0.4065], ["Ba", "4e", 0.4849, 0.6665, 0.9723], ["Bi", "4e", 0.2604, 0.2451, 0.7392], ["B", "4e", 0.0573, 0.0061, 0.7694], ["B", "4e", 0.2365, 0.7203, 0.0293], ["B", "4e", 0.4711, 0.5316, 0.7339], ["S", "4e", 0.0783, 0.0185, 0.2401], ["S", "4e", 0.0931, 0.0853, 0.7101], ["S", "4e", 0.1104, 0.205, 0.0253], ["S", "4e", 0.1335, 0.7379, 0.3938], ["S", "4e", 0.1653, 0.5477, 0.3485], ["S", "4e", 0.2296, 0.6346, 0.0339], ["S", "4e", 0.2631, 0.1533, 0.4225], ["S", "4e", 0.3365, 0.5571, 0.732], ["S", "4e", 0.3462, 0.7401, 0.6617], ["S", "4e", 0.4093, 0.2061, 0.1149], ["S", "4e", 0.4342, 0.0886, 0.8154], ["S", "4e", 0.4943, 0.5493, 0.206]], "relaxed_in": "r²SCAN+rVV10", "starting_structure": "a measured one from the Crystallography Open Database"}, "notes_on_the_results": {"notes": ["Band gap (B3LYP): 3.91 eV, direct, at a point near k = (0.04, 0, −0.12). The valence bands are as high at a point near k = (0.09, 0, −0.27), to within 0.01 eV. Spin–orbit coupling, which is left out, may narrow this gap. In our tests on 266 insulators with bismuth, pooled over methods from PBE and r²SCAN to hybrids and G₀W₀, it took 0.45 eV off the gap in the median, and up to 1.7. r²SCAN+rVV10's own gap is 2.86 eV, and direct. Here k is in the reciprocal axes of the conventional cell."]}, "run_times": {"this_calculation": ["B3LYP single point with band energies (88 atoms, 3 k-points, bands at 3 k-points): 4.1 min on 32 vCPUs (Intel Xeon)."]}}